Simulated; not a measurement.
{"formula": "PaOBr3", "space_group": "C2/m", "property": "Bader charges", "method": {"name": "r²SCAN+rVV10, with Bader's analysis of the density", "program": "our DFT code", "known_error": "In our tests on over 100 crystals, our DFT code's and VASP's mean charges of an element differed by 0.01 e in the median, and by about 0.3 e at most, in perchlorates, where our DFT code's match a calculation with all the electrons."}, "notes": ["Sites are numbered by element in the order of the structure's list, and are given only where an element's atoms differ by 0.05 e or more.", "A Bader charge is not an oxidation state: in a salt it's usually smaller, and in an alloy it also counts how the atoms share the space.", "Our own script averages the atoms' charges, and gives any maximum of the density on a bond between two like atoms of a non-metal or metalloid to those atoms.", "The values leave out spin–orbit coupling.", "The remaining notes are on the crystal's structure and ground state.", "Few compounds of Pa have been made, so a missing competing phase is likelier than usual.", "Where empty 5f levels set the gap, that in r²SCAN+rVV10 can be far narrower than a hybrid functional's, and we haven't tested it against measurement.", "With spin–orbit coupling a gap in r²SCAN+rVV10 is usually too narrow, so it needn't be nearer the real one than the gap without."], "caution": "The crystal's structure or ground state is in some doubt; see the notes after the results.", "structure": {"cell": {"a": 16.901, "b": 3.992, "c": 9.716, "beta": 118.69}, "sites": [["Pa", "4i", 0.2123, 0, 0.3144], ["O", "4i", 0.2704, 0, 0.585], ["Br", "4i", 0.0403, 0, 0.2492], ["Br", "4i", 0.3796, 0, 0.356], ["Br", "4i", 0.3332, 0, 0.935]], "relaxed_in": "r²SCAN+rVV10", "starting_structure": "a measured one from the Crystallography Open Database"}, "values": {"mean_charges_e": {"Pa": 2.69, "O": -1.2, "Br": -0.5}, "charges_of_unlike_sites_e": {"Br1": -0.48, "Br2": -0.47, "Br3": -0.55}, "mean_basin_volumes_Å3": {"Pa": 17.3, "O": 12.5, "Br": 37.8}}, "ground_state": {"method": "r²SCAN+rVV10", "program": "our DFT code", "energy_above_hull_meV_per_atom": 0, "magnetic_order": "none"}, "notes_on_the_results": {"notes": ["The remaining notes are on the crystal's structure and ground state.", "The crystal's relaxation moved far from the starting structure."]}, "run_times": {"this_property": ["Our DFT code, r²SCAN+rVV10 single point with Bader charges (10 atoms, 144 k-points): 18 s on 16 vCPUs (AMD EPYC)."]}}